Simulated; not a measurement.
{"formula": "Ni9InAl2", "space_group": "P4/mmm", "property": "plasma frequency and Fermi velocity", "method": {"name": "r²SCAN", "program": "The DFT code and BoltzTraP2 26.3.1", "known_error": "In our tests on 28 metals, its plasma frequencies missed the measured ones by 13% in the median and were mostly too high, most of all in the magnets Fe and FeSn, at 1.7 and 2.6 times the measured."}, "notes": ["BoltzTraP2 interpolated the bands from 355 irreducible k-points. The sums over the Fermi surface are at 300 K, without spin–orbit coupling. The plasma frequency is Drude's, unscreened. All electrons are taken to have one mean free path λ, which isn't calculated. Correlations that make electrons heavier are left out.", "These are the figures of the magnetic order that is given, and can change much with that order."], "caution": "The crystal's structure or ground state is in some doubt; see the notes after the results.", "structure": {"cell": {"a": 3.591, "c": 10.722}, "sites": [["Ni", "1a", 0, 0, 0], ["Ni", "2e", 0, 0.5, 0.5], ["Ni", "2g", 0, 0, 0.3391], ["Ni", "4i", 0, 0.5, 0.1799], ["In", "1c", 0.5, 0.5, 0], ["Al", "2h", 0.5, 0.5, 0.3391]], "relaxed_in": "r²SCAN", "starting_structure": "a calculated one from the Alexandria database"}, "values": {"plasma_frequency_eV": 4.03, "rms_fermi_velocity_1e5_m_per_s": 3.62, "resistivity_times_mean_free_path_1e-16_ohm_m2": 13.0, "lowest_plasma_frequency_eV": 3.7, "highest_plasma_frequency_eV": 4.19, "resistivity_times_mean_free_path_along_best_axis_1e-16_ohm_m2": 12.1, "resistivity_times_mean_free_path_along_worst_axis_1e-16_ohm_m2": 15.3, "spin_polarisation_of_current_percent": 14}, "ground_state": {"method": "r²SCAN", "program": "dft", "energy_above_hull_meV_per_atom": 30, "magnetic_order": "ferromagnetic"}, "notes_on_the_results": {"notes": ["The plasma frequency is 4.19 eV in the ab plane and 3.70 along c, with a root mean square of 4.03.", "The resistivity times λ is 12.1 × 10⁻¹⁶ Ω m² in the ab plane and 15.3 along c, with a harmonic mean of 13.0.", "The mean plasma frequency is 3.04 eV for the majority spin and 2.65 eV for the minority spin, which add in squares. In these sums the two spins have 0.11 and 0.44 states per eV and atom, with root-mean-square velocities of 6.16 and 2.65 × 10⁵ m/s. With one relaxation time, the current's spin polarisation is 14%, in favour of the majority spin.", "The remaining notes are on the crystal's structure and ground state.", "DFT often gives a metal weak moments that the real one lacks, so this one's may not be real."]}, "run_times": {"this_property": ["r²SCAN single point with band energies, 5 runs (12 atoms, 600 k-points, spin-polarised): from 20 s (bands at 60 k-points) to 44 s (bands at 320 k-points) on 16 vCPUs (AMD EPYC), summing to 2.6 min.", "BoltzTraP2, band interpolation and Boltzmann transport, 3 runs (12 atoms): from 11 s (23 bands, 60 irreducible k-points) to 12 s (26 bands, 355 irreducible k-points) on 4 vCPUs (AMD EPYC), summing to 34 s.", "Together these used 44 vCPU-minutes."]}}